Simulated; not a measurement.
{"series": "Wet etching by H₂O₂, as an oxidant, with 3 further water molecules: Si–SiH₃, with OH or SiH₃ on the centre", "what_changes": "the number of SiH₃ groups on the centre", "about": "These values are gathered from the members' own records, and the series may have further members that aren't given here. A pair of members is compared in the methods that have both. The methods disagree on it if two put it in opposite orders, each by more than any stated margin, and it's otherwise too close to tell if one is within that margin. Signs are counted likewise. A percentage is null where the mean size is within the margin. Agreement between methods doesn't show that they're right.", "quantities": [{"quantity": "the free-energy barrier at 25 °C, in kJ/mol, as the largest rise from the separate reactants, their complex or an intermediate", "methods_and_checks": ["Each cluster is a free molecule, whose name gives the bond that breaks after a dash, or as atoms 1 and 2 of its SMILES, and one step's rate isn't a film's etch rate. The functionals' values are def2-TZVPD single points by PySCF 2.15.1, in SMD water unless another continuum is named, on B3LYP-D4's structures, which a learned potential proposed, and with B3LYP-D4's vibrations. Any CCSD(T) is Psi4 1.11's DLPNO, with MP2's correction to the basis limit and ωB97M-V's solvation. The separate reactants are the cluster alone, and the etchant with its waters, each at 1 mol/L but for water, which is pure. Every method's barrier is along the path whose top is the lowest found by ωB97M-V, though it may start from a minimum beside that path, and every method's highest free energy is on that same path, which needn't be the lowest by the other methods. These calculations missed their check against measurements. ωB97M-V's barriers are 13 kJ/mol (17%) off on average for molecules in water, and order 49 of 53 clearly different pairs rightly, but its differences are about as far off as the measured ones are large. Against films' etch rates it's 27 kJ/mol (30%) off for Si, Ge and their compounds, and 44 (54%) too low for metals' oxides. It orders only 24 of 35 clear pairs of films rightly, and wrongly makes nitride faster than silica in dilute HF, and Ge slower than Si in H₂O₂.", "In our oxidations by peroxides, ωB97M-V is on average 14 kJ/mol (about 12% of the barrier) above CCSD(T) at 100 highest saddles whose O–O is over 1.7 Å, by up to 49, but on average level with it at 292 shorter ones. So a barrier with a long O–O is probably too high, and its choice between two mechanisms with unlike O–O lengths is unreliable.", "The products' complex is the lowest oxidised form that was found, which may lie further steps beyond the last saddle."], "members": [{"member": "Si(OH)₃–SiH₃", "note": "Oxidation in several steps.", "ωB97M-V": 104.3, "PBE0-D3(BJ)": 88.9, "r²SCAN-D4": 57.4, "LC-ωPBE-D3(BJ)": 125.7, "CCSD(T)": 100.8, "ωB97M-V in C-PCM": 99.8}, {"member": "Si(SiH₃)(OH)₂–SiH₃", "note": "Oxidation in several steps.", "ωB97M-V": 86.6, "PBE0-D3(BJ)": 78.3, "r²SCAN-D4": 63.0, "LC-ωPBE-D3(BJ)": 106.0, "CCSD(T)": 93.3, "ωB97M-V in C-PCM": 88.0}, {"member": "Si(SiH₃)₂(OH)–SiH₃", "note": "Oxidation in several steps.", "ωB97M-V": 103.2, "PBE0-D3(BJ)": 89.8, "r²SCAN-D4": 67.1, "LC-ωPBE-D3(BJ)": 119.0, "CCSD(T)": 109.2, "ωB97M-V in C-PCM": 110.0}, {"member": "Si(SiH₃)₃–SiH₃", "note": "Oxidation in several steps.", "ωB97M-V": 128.5, "PBE0-D3(BJ)": 115.2, "r²SCAN-D4": 87.5, "LC-ωPBE-D3(BJ)": 148.1, "ωB97M-V in C-PCM": 140.7}], "agreement": {"margin": 4.0, "all methods": {"on_each_member's_sign": {"agree": 4, "disagree": 0}, "on_each_pair's_order": {"agree": 4, "disagree": 2}}, "PBE0-D3(BJ) against ωB97M-V": {"on_each_member's_sign": {"agree": 4, "disagree": 0}, "on_each_pair's_order": {"agree": 5, "disagree": 0, "too_close_to_tell": 1}, "mean_difference": -12.6, "mean_absolute_difference_as_percent_of_the_mean_size": 11.9, "mean_absolute_difference_in_changes_between_members_as_percent_of_their_mean_size": 16.9}, "r²SCAN-D4 against ωB97M-V": {"on_each_member's_sign": {"agree": 4, "disagree": 0}, "on_each_pair's_order": {"agree": 4, "disagree": 1, "too_close_to_tell": 1}, "mean_difference": -36.9, "mean_absolute_difference_as_percent_of_the_mean_size": 34.9, "mean_absolute_difference_in_changes_between_members_as_percent_of_their_mean_size": 59.0}, "LC-ωPBE-D3(BJ) against ωB97M-V": {"on_each_member's_sign": {"agree": 4, "disagree": 0}, "on_each_pair's_order": {"agree": 5, "disagree": 0, "too_close_to_tell": 1}, "mean_difference": 19.1, "mean_absolute_difference_as_percent_of_the_mean_size": 18.0, "mean_absolute_difference_in_changes_between_members_as_percent_of_their_mean_size": 13.4}, "ωB97M-V in C-PCM against ωB97M-V": {"on_each_member's_sign": {"agree": 4, "disagree": 0}, "on_each_pair's_order": {"agree": 5, "disagree": 0, "too_close_to_tell": 1}, "mean_difference": 3.97, "mean_absolute_difference_as_percent_of_the_mean_size": 5.9, "mean_absolute_difference_in_changes_between_members_as_percent_of_their_mean_size": 43.8}, "CCSD(T) against ωB97M-V": {"on_each_member's_sign": {"agree": 3, "disagree": 0}, "on_each_pair's_order": {"agree": 2, "disagree": 0, "too_close_to_tell": 1}, "mean_difference": 3.07, "mean_absolute_difference_as_percent_of_the_mean_size": 5.5, "mean_absolute_difference_in_changes_between_members_as_percent_of_their_mean_size": 57.6}}}, {"quantity": "the path's highest free energy above the separate reactants at 25 °C, in kJ/mol", "methods_and_checks": ["Each cluster is a free molecule, whose name gives the bond that breaks after a dash, or as atoms 1 and 2 of its SMILES, and one step's rate isn't a film's etch rate. The functionals' values are def2-TZVPD single points by PySCF 2.15.1, in SMD water unless another continuum is named, on B3LYP-D4's structures, which a learned potential proposed, and with B3LYP-D4's vibrations. Any CCSD(T) is Psi4 1.11's DLPNO, with MP2's correction to the basis limit and ωB97M-V's solvation. The separate reactants are the cluster alone, and the etchant with its waters, each at 1 mol/L but for water, which is pure. Every method's barrier is along the path whose top is the lowest found by ωB97M-V, though it may start from a minimum beside that path, and every method's highest free energy is on that same path, which needn't be the lowest by the other methods. These calculations missed their check against measurements. ωB97M-V's barriers are 13 kJ/mol (17%) off on average for molecules in water, and order 49 of 53 clearly different pairs rightly, but its differences are about as far off as the measured ones are large. Against films' etch rates it's 27 kJ/mol (30%) off for Si, Ge and their compounds, and 44 (54%) too low for metals' oxides. It orders only 24 of 35 clear pairs of films rightly, and wrongly makes nitride faster than silica in dilute HF, and Ge slower than Si in H₂O₂.", "In our oxidations by peroxides, ωB97M-V is on average 14 kJ/mol (about 12% of the barrier) above CCSD(T) at 100 highest saddles whose O–O is over 1.7 Å, by up to 49, but on average level with it at 292 shorter ones. So a barrier with a long O–O is probably too high, and its choice between two mechanisms with unlike O–O lengths is unreliable.", "The products' complex is the lowest oxidised form that was found, which may lie further steps beyond the last saddle."], "members": [{"member": "Si(OH)₃–SiH₃", "ωB97M-V": 104.3, "PBE0-D3(BJ)": 88.9, "r²SCAN-D4": 57.4, "LC-ωPBE-D3(BJ)": 125.7, "CCSD(T)": 100.8, "ωB97M-V in C-PCM": 99.8}, {"member": "Si(SiH₃)(OH)₂–SiH₃", "ωB97M-V": 86.6, "PBE0-D3(BJ)": 78.3, "r²SCAN-D4": 63.0, "LC-ωPBE-D3(BJ)": 106.0, "CCSD(T)": 93.3, "ωB97M-V in C-PCM": 88.0}, {"member": "Si(SiH₃)₂(OH)–SiH₃", "ωB97M-V": 103.2, "PBE0-D3(BJ)": 89.8, "r²SCAN-D4": 67.1, "LC-ωPBE-D3(BJ)": 119.0, "CCSD(T)": 109.2, "ωB97M-V in C-PCM": 110.0}, {"member": "Si(SiH₃)₃–SiH₃", "ωB97M-V": 128.5, "PBE0-D3(BJ)": 115.2, "r²SCAN-D4": 87.5, "LC-ωPBE-D3(BJ)": 148.1, "ωB97M-V in C-PCM": 140.7}], "agreement": {"margin": 4.0, "all methods": {"on_each_member's_sign": {"agree": 4, "disagree": 0}, "on_each_pair's_order": {"agree": 4, "disagree": 2}}, "PBE0-D3(BJ) against ωB97M-V": {"on_each_member's_sign": {"agree": 4, "disagree": 0}, "on_each_pair's_order": {"agree": 5, "disagree": 0, "too_close_to_tell": 1}, "mean_difference": -12.6, "mean_absolute_difference_as_percent_of_the_mean_size": 11.9, "mean_absolute_difference_in_changes_between_members_as_percent_of_their_mean_size": 16.9}, "r²SCAN-D4 against ωB97M-V": {"on_each_member's_sign": {"agree": 4, "disagree": 0}, "on_each_pair's_order": {"agree": 4, "disagree": 1, "too_close_to_tell": 1}, "mean_difference": -36.9, "mean_absolute_difference_as_percent_of_the_mean_size": 34.9, "mean_absolute_difference_in_changes_between_members_as_percent_of_their_mean_size": 59.0}, "LC-ωPBE-D3(BJ) against ωB97M-V": {"on_each_member's_sign": {"agree": 4, "disagree": 0}, "on_each_pair's_order": {"agree": 5, "disagree": 0, "too_close_to_tell": 1}, "mean_difference": 19.1, "mean_absolute_difference_as_percent_of_the_mean_size": 18.0, "mean_absolute_difference_in_changes_between_members_as_percent_of_their_mean_size": 13.4}, "ωB97M-V in C-PCM against ωB97M-V": {"on_each_member's_sign": {"agree": 4, "disagree": 0}, "on_each_pair's_order": {"agree": 5, "disagree": 0, "too_close_to_tell": 1}, "mean_difference": 3.97, "mean_absolute_difference_as_percent_of_the_mean_size": 5.9, "mean_absolute_difference_in_changes_between_members_as_percent_of_their_mean_size": 43.8}, "CCSD(T) against ωB97M-V": {"on_each_member's_sign": {"agree": 3, "disagree": 0}, "on_each_pair's_order": {"agree": 2, "disagree": 0, "too_close_to_tell": 1}, "mean_difference": 3.07, "mean_absolute_difference_as_percent_of_the_mean_size": 5.5, "mean_absolute_difference_in_changes_between_members_as_percent_of_their_mean_size": 57.6}}}, {"quantity": "the free energy of the whole reaction with the neutral reagent, between separate molecules with no explicit water at 25 °C, in kJ/mol", "methods_and_checks": ["Each cluster is a free molecule, whose name gives the bond that breaks after a dash, or as atoms 1 and 2 of its SMILES, and one step's rate isn't a film's etch rate. The functionals' values are def2-TZVPD single points by PySCF 2.15.1, in SMD water unless another continuum is named, on B3LYP-D4's structures, which a learned potential proposed, and with B3LYP-D4's vibrations. Any CCSD(T) is Psi4 1.11's DLPNO, with MP2's correction to the basis limit and ωB97M-V's solvation. The separate reactants are the cluster alone, and the etchant with its waters, each at 1 mol/L but for water, which is pure.", "Against eight measured equilibria, ωB97M-V's net reactions are 28 kJ/mol (109%) too favourable for the four in which HF replaces a borate's OH, and 6 (47%) off on average for the rest."], "members": [{"member": "Si(OH)₃–SiH₃", "ωB97M-V": -546.9, "PBE0-D3(BJ)": -521.1, "r²SCAN-D4": -536.5, "LC-ωPBE-D3(BJ)": -535.5, "CCSD(T)": -557.8, "ωB97M-V in C-PCM": -549.1}, {"member": "Si(SiH₃)(OH)₂–SiH₃", "ωB97M-V": -546.1, "PBE0-D3(BJ)": -519.1, "r²SCAN-D4": -534.9, "LC-ωPBE-D3(BJ)": -534.3, "CCSD(T)": -556.0, "ωB97M-V in C-PCM": -548.6}, {"member": "Si(SiH₃)₂(OH)–SiH₃", "ωB97M-V": -517.2, "PBE0-D3(BJ)": -489.3, "r²SCAN-D4": -503.6, "LC-ωPBE-D3(BJ)": -505.8, "CCSD(T)": -525.8, "ωB97M-V in C-PCM": -519.5}, {"member": "Si(SiH₃)₃–SiH₃", "ωB97M-V": -464.9, "PBE0-D3(BJ)": -438.6, "r²SCAN-D4": -451.6, "LC-ωPBE-D3(BJ)": -453.8, "CCSD(T)": -471.8, "ωB97M-V in C-PCM": -466.9}], "agreement": {"margin": 4.0, "all methods": {"on_each_member's_sign": {"agree": 4, "disagree": 0}, "on_each_pair's_order": {"agree": 5, "disagree": 0, "too_close_to_tell": 1}}, "PBE0-D3(BJ) against ωB97M-V": {"on_each_member's_sign": {"agree": 4, "disagree": 0}, "on_each_pair's_order": {"agree": 5, "disagree": 0, "too_close_to_tell": 1}, "mean_difference": 26.7, "mean_absolute_difference_as_percent_of_the_mean_size": 5.2, "mean_absolute_difference_in_changes_between_members_as_percent_of_their_mean_size": 2.5}, "r²SCAN-D4 against ωB97M-V": {"on_each_member's_sign": {"agree": 4, "disagree": 0}, "on_each_pair's_order": {"agree": 5, "disagree": 0, "too_close_to_tell": 1}, "mean_difference": 12.1, "mean_absolute_difference_as_percent_of_the_mean_size": 2.3, "mean_absolute_difference_in_changes_between_members_as_percent_of_their_mean_size": 4.3}, "LC-ωPBE-D3(BJ) against ωB97M-V": {"on_each_member's_sign": {"agree": 4, "disagree": 0}, "on_each_pair's_order": {"agree": 5, "disagree": 0, "too_close_to_tell": 1}, "mean_difference": 11.4, "mean_absolute_difference_as_percent_of_the_mean_size": 2.2, "mean_absolute_difference_in_changes_between_members_as_percent_of_their_mean_size": 0.8}, "CCSD(T) against ωB97M-V": {"on_each_member's_sign": {"agree": 4, "disagree": 0}, "on_each_pair's_order": {"agree": 5, "disagree": 0, "too_close_to_tell": 1}, "mean_difference": -9.07, "mean_absolute_difference_as_percent_of_the_mean_size": 1.7, "mean_absolute_difference_in_changes_between_members_as_percent_of_their_mean_size": 4.8}, "ωB97M-V in C-PCM against ωB97M-V": {"on_each_member's_sign": {"agree": 4, "disagree": 0}, "on_each_pair's_order": {"agree": 5, "disagree": 0, "too_close_to_tell": 1}, "mean_difference": -2.25, "mean_absolute_difference_as_percent_of_the_mean_size": 0.4, "mean_absolute_difference_in_changes_between_members_as_percent_of_their_mean_size": 0.6}}}]}